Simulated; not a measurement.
{"formula": "BaMn2Ge2", "space_group": "I4/mmm", "property": "surface energy and work function", "of": {"face": "(0 0 1)", "termination": "half a plane of Ba, with Ge at 1.39 Å beneath it as cut"}, "method": {"name": "r²SCAN on a slab", "program": "dft", "known_error": "In our r²SCAN tests on four faces of Fe and Ni, work functions were 0.25 to 1.0 eV too low, and Fe's mean surface energy matched measurement; other magnets' are untested."}, "notes": ["The slab was started in the crystal's magnetic order, and no other was tried at the face.", "The surface stress is rough: in our test on one face of a metal, it went from 0.8 to 1.9 N/m with the mesh and the thickness.", "The moments are sizes, for each element's outermost atoms, however deep those lie. Each is within a sphere whose radius is about 0.4 of its atom's shortest bond, so a change in that bond at the face changes the value by that alone.", "The cut leaves half of one plane on each side, and a face that ends in a whole plane can have very different values.", "The cut breaks 20.0 Ba–Ge (3.46 Å), 20.0 Ba–Mn (3.54 Å) and 5.0 Ge–Ge (2.79 Å) bonds per nm², for the two new faces together.", "The slab is bare and stoichiometric. A learned potential (PET-OMat) chose its cut and starting positions, from which r²SCAN relaxed it. A reconstruction may have been missed, and no other thickness was tried.", "The remaining notes are on the crystal's structure and ground state.", "r²SCAN can give a metal moments that are too large, or that the real one lacks, and can choose the wrong order.", "r²SCAN's large moments on Mn made several metals' volumes over 5% too large in our tests."], "structure": {"cell": {"a": 4.472, "c": 10.969}, "sites": [["Ba", "2a", 0, 0, 0], ["Mn", "4d", 0, 0.5, 0.25], ["Ge", "4e", 0, 0, 0.3729]], "relaxed_in": "r²SCAN", "starting_structure": "a calculated one from the Materials Project", "slab": {"atoms": 20, "thickness_A": 11.0, "surface_cell": {"a": 6.33, "b": 6.33, "gamma": 90.0}}}, "values": {"surface_energy_J_per_m2": 0.83, "work_function_eV": 1.6, "tensile_surface_stress_averaged_over_directions_N_per_m": 0.6, "outer_atoms_move_out_from_slab_middle_A": {"Ba": -0.18}, "moment_within_spheres_of_topmost_atoms_μB": {"Mn": 3.83}, "their_moment_within_spheres_in_the_crystal_μB": {"Mn": 3.92}}, "ground_state": {"method": "r²SCAN", "program": "dft", "energy_above_hull_meV_per_atom": 0, "magnetic_order": "antiferromagnetic"}, "run_times": {"this_property": ["The learned potential PET-OMat, first guess at the structure, which DFT may not use (5 atoms): 6 s on 4 vCPUs (AMD EPYC).", "The learned potential PET-OMat, screening and relaxations of candidate slabs, 3 runs (at most 96 atoms): from 30 s (1 face) to 1.8 min (13 faces) on 16 vCPUs (Intel Xeon), summing to 2.9 min.", "r²SCAN relaxation in a fixed cell, 4 runs (spin-polarised, cell with vacuum, 5 steps): from 73 s (20 atoms, 36 k-points) to 7.5 min (40 atoms, 30 k-points) on 16 vCPUs (Intel Xeon), summing to 15 min.", "r²SCAN single point, 8 runs (spin-polarised): from 50 s (20 atoms, 81 k-points, cell with vacuum) to 5.8 min (25 atoms, 91 k-points, cell with vacuum) on 16 vCPUs (Intel Xeon), summing to 18 min.", "Together these used 9.7 vCPU-hours.", "These runs were for 4 cuts of its faces together."]}}